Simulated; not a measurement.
{"formula": "Ca4Sb2O", "space_group": "I4/mmm", "property": "point defect", "of": {"defect": "Sb on O's site"}, "method": {"name": "DD-RSH-CAM supercell at one k-point, with the atoms held where r²SCAN+rVV10 left them after a search in PBEsol, and corrected for its size", "program": "VASP 6.6.1, with our DFT code for the band gap and the permittivities, and pydefect 0.10.1 for the correction"}, "notes": ["Charges from +3 to −1 were calculated, in a supercell of 49 atoms whose images lie 10.4 Å apart. There, at one mean-value k-point, away from Γ, VASP relaxed 16 defect structures with PBEsol, and then, with r²SCAN+rVV10, the best at each charge that the defect held. A relaxation stops, often at its first step in the second functional, once it is predicted to gain under 4 meV more in the first or 8 meV in the second, and that gain is counted. One that runs out of steps may have up to 50 meV left. The size correction (after Kumagai and Oba) uses a static permittivity of 17 to 33 by axis.", "In our tests on nine oxides of Zn, Cd or main-group metals, DD-RSH-CAM's gap was always wider than the measured one, by 0.7 eV on average. So this gap may be too wide, and levels may lie nearer one edge or both than is given.", "The remaining notes are on the crystal's structure and ground state.", "The gap in r²SCAN+rVV10 is typically 20 to 30% too narrow, by our tests.", "With spin–orbit coupling a gap in r²SCAN+rVV10 is usually too narrow, so it needn't be nearer the real one than the gap without."], "caution": "Some of these results are doubtful; see the notes after them.", "values": {"host_band_gap_eV": 1.73, "further_charges_may_be_stable": true}, "structure": {"cell": {"a": 4.668, "c": 16.212}, "sites": [["Ca", "4c", 0, 0.5, 0], ["Ca", "4e", 0, 0, 0.1651], ["Sb", "4e", 0, 0, 0.3607], ["O", "2a", 0, 0, 0]], "relaxed_in": "r²SCAN+rVV10", "starting_structure": "a measured one from the Crystallography Open Database"}, "ground_state": {"method": "r²SCAN+rVV10", "program": "our DFT code", "energy_above_hull_meV_per_atom": 0, "magnetic_order": "none"}, "notes_on_the_results": {"notes": ["VASP then ran DD-RSH-CAM on five of the defect's structures and on the perfect cell, with the atoms held. Those are the states that were stable in r²SCAN or might become so, and the hybrid hasn't tested any other charge. The valence-band top is the perfect cell's highest level, moved by r²SCAN's step from its k-point to the true top, and the gap of 1.7 eV is DD-RSH-CAM's by our DFT code. These values leave out spin–orbit coupling, which narrows the ground state's gap by 0.18 eV. DD-RSH-CAM's share of exact exchange falls from 100% at short range to 13% at long range, which is the inverse of the crystal's electronic permittivity, and is half way between at 0.4 Å.", "As the Fermi level rises through the gap, the defect's charge goes from +3 to +1, then −1. (+3/+1) lies 0.87 eV above the valence-band top and 0.86 eV below the conduction-band bottom. It takes more than one electron at once, but there the charge +2 lies 0.00 eV higher, so near that a negative U isn't shown. (+1/−1) lies 0.87 eV above the valence-band top and 0.86 eV below the conduction-band bottom. It takes more than one electron at once (negative U), and there the charge 0 lies 0.25 eV higher.", "Counting from the valence-band top, the study from r²SCAN+rVV10's energies, in HSE06's gap of 1.5 eV, has (+3/+2) at 0.64 eV; (+2/−1) at 0.72 eV. That puts (+3/+2) 0.90 eV and (+2/−1) 0.82 eV below HSE06's conduction-band bottom.", "At a charge of −1, it has 6 Ca at 2.67 to 2.87 Å, where O had 6 Ca at 2.33 to 2.68 Å. At a charge of +1, it has 1 Sb at 2.86 Å and 5 Ca at 2.88 to 3.27 Å, where O had 6 Ca at 2.33 to 2.68 Å (of which 1 Ca is now 4.67 Å away), and lies 1.9 Å off the site, and one Ca atom has moved 2.1 Å away from the defect's site. At a charge of +3, it has 2 Sb at 2.88 to 2.92 Å and 4 Ca at 2.93 to 3.26 Å, where O had 6 Ca at 2.33 to 2.68 Å (of which 2 Ca are now 3.57 to 5.04 Å away), and lies 2.2 Å off the site, and one Ca atom has moved 2.2 Å away from the defect's site.", "At a charge of +3 it has moved so far that it is really an interstitial beside a vacancy. Only the nearest neighbours are listed, so longer bonds may be left out."], "on_the_method": {"known_error": "This sort of defect wasn't checked systematically, but donors' levels deeper than 0.1 eV were 0.4 eV from measured ones on average, and anion vacancies' 0.2 eV."}}, "run_times": {"this_property": ["Our DFT code, r²SCAN DFPT permittivity and Born charges with their ground state (7 atoms, 100 k-points, 600-point k-mesh for the density and further k-points of its own for the field's response): 87 s on 4 vCPUs (Intel Xeon Platinum 8259CL).", "Our DFT code, RPA@r²SCAN dielectric matrix at one q-point with its ground state (7 atoms, 9 k-points, 737 empty bands, 150 eV screening cutoff): 12 s on 16 vCPUs (Intel Xeon).", "Our DFT code, DD-RSH-CAM single point (7 atoms, 147 k-points): 36 s on 16 vCPUs (AMD EPYC).", "Our DFT code, DD-RSH-CAM's screened stand-in single point with band energies (7 atoms, 147 k-points, bands at 2 k-points): 73 s on 16 vCPUs (Intel Xeon).", "Our DFT code, r²SCAN single point, 2 runs (7 atoms): 6 s (75 k-points) and 7 s (243 k-points) on 4 vCPUs (Intel Xeon Platinum 8488C).", "Our DFT code, r²SCAN single point with band energies, 5 runs (7 atoms, 75 k-points): from 4 s (bands at 5 k-points) to 8 s (bands at 55 k-points) on 4 vCPUs, summing to 29 s.", "Our DFT code, HSE06 single point with band energies (7 atoms, 147 k-points, bands at 2 k-points): 58 s on 16 vCPUs (AMD EPYC).", "Our DFT code, r²SCAN single point with band energies (7 atoms, 147 k-points, bands at 4 k-points): 7 s on 4 vCPUs (AMD EPYC).", "Our DFT code, r²SCAN DFPT Γ-point phonons, permittivity and Born charges with their ground state (7 atoms, 100 k-points, 600-point k-mesh for the density and further k-points of its own for the field's response): 37 s on 16 vCPUs (AMD EPYC).", "pydefect, finite-size charge corrections, 21 runs: 2 to 3 s each on 4 vCPUs, summing to 50 s.", "Its runs, timed or not, include those on the perfect crystal, and the semilocal search for the defect's structures."]}}